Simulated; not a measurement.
{"formula": "Y2Zr2S7", "space_group": "Imm2", "property": "electronic permittivity and Born charges", "method": {"name": "HSE06 perturbation theory, with the ions held, on the structure from r²SCAN", "program": "dft", "known_error": "In our tests of HSE06 on 19 crystals without moments, the electronic permittivity was typically 2% from the measured one, and at worst 35% too low."}, "notes": ["The structure's stability wasn't tested in HSE06."], "caution": "Some of these results are doubtful; see the notes after them.", "structure": {"cell": {"a": 3.802, "b": 13.736, "c": 8.365}, "sites": [["Y", "4d", 0, 0.2325, 0], ["Zr", "2a", 0, 0, 0.2576], ["Zr", "2b", 0, 0.5, 0.204], ["S", "2a", 0, 0, 0.926], ["S", "4d", 0, 0.1035, 0.5236], ["S", "4d", 0, 0.319, 0.2962], ["S", "4d", 0, 0.3725, 0.7082]], "relaxed_in": "r²SCAN", "starting_structure": "a calculated one from the Alexandria database"}, "values": {"electronic_permittivity": null, "refractive_index": null, "principal_refractive_indices": null, "birefringence": null, "reflectance_below_the_gap": null, "electronic_polarisability_Å3_per_formula_unit": null, "electronic_permittivity_tensor": null, "born_charges_e": null}, "ground_state": {"method": "r²SCAN", "program": "dft", "energy_above_hull_meV_per_atom": 85, "magnetic_order": "none"}, "notes_on_the_results": {"notes": ["The numbers that follow are only as calculated, and are too unsure to count as results. The response to a field didn't converge with the k-points of our usual mesh, and no finer one was run.", "Electronic permittivity ε∞, with the ions held: 8.64 along a, 8.69 along b and 8.82 along c, with a mean of 8.72. Well below the gap and above the vibrations, the mean gives a refractive index of 2.952, and the birefringence is 0.029.", "Born charges in e, as means over directions, with their range over an element's sites: Y +4.22, Zr +4.75 to +5.09, S −2.90 to −2.40.", "Where the gap without exact exchange is narrow or closed, as it is here, HSE06's electronic permittivity can be far off.", "The remaining notes are on the crystal's structure and ground state.", "In a separate calculation of its elastic constants at 0 K, a strain lowered the structure's energy, so it came out mechanically unstable. These values are for it undistorted.", "In r²SCAN, a gap as narrow as this crystal's is often half the real one, or less."]}, "run_times": {"this_property": ["HSE06 single point (11 atoms, 40 k-points): 18 s on 16 vCPUs (Intel Xeon).", "HSE06 DFPT permittivity and Born charges with their ground state (11 atoms, 40 k-points): 31 min on 16 vCPUs (Intel Xeon).", "Together these used 8.3 vCPU-hours."]}}